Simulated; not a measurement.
{"formula": "Rb2AgSnBr5", "space_group": "Cmc2_1", "property": "spin–orbit splittings at the band edges", "method": {"name": "r²SCAN with spin–orbit coupling", "program": "dft", "known_error": "In our tests on 11 semiconductors with no atom heavier than tellurium, r²SCAN's split-off energies were typically 5% under the measured ones (in Carrier and Wei, arXiv:cond-mat/0403409), while its gaps are usually too narrow, and its spin splittings have had only one test against measurement (Sakano et al., arXiv:1205.3005)."}, "notes": ["The bands, and so the gap, were made self-consistent with spin–orbit coupling, with no atom moved.", "Coordinates of k are in the reciprocal axes of the conventional cell.", "The remaining notes are on the crystal's structure and ground state.", "r²SCAN+rVV10 puts Cu's and Ag's filled d levels too high, so such a compound's gap is typically 1 to 2 eV too narrow, and can close."], "caution": "The crystal's structure or ground state is in some doubt; see the notes after the results.", "values": {"r²SCAN_gap_without_the_coupling_eV": 2.56, "r²SCAN_gap_with_the_coupling_eV": 2.48, "valence_top_at": "near k = (0.29, 1, 0.04)", "conduction_bottom_at": "near k = (0, 0.5, 0)", "valence_spin_splitting_meV": 28, "conduction_spin_splitting_meV": 40, "conduction_spin_splitting_coefficient_α_eV_Å": 0.15}, "structure": {"cell": {"a": 4.485, "b": 19.133, "c": 13.789}, "sites": [["Rb", "4a", 0, 0.1111, 0], ["Rb", "4a", 0, 0.1288, 0.383], ["Ag", "4a", 0, 0.4871, 0.2286], ["Sn", "4a", 0, 0.2053, 0.6833], ["Br", "4a", 0, 0.0516, 0.6391], ["Br", "4a", 0, 0.2882, 0.0391], ["Br", "4a", 0, 0.3059, 0.3294], ["Br", "4a", 0, 0.36, 0.689], ["Br", "4a", 0, 0.4969, 0.9166]], "relaxed_in": "r²SCAN+rVV10", "starting_structure": "a calculated one from the Alexandria database"}, "ground_state": {"method": "r²SCAN+rVV10", "program": "dft", "energy_above_hull_meV_per_atom": 25, "magnetic_order": "none"}, "notes_on_the_results": {"notes": ["Without the coupling, neither edge is a threefold level that lies clear of the other bands, so no split-off energy is given.", "Spins at the valence edge: the band's two branches lie 28 meV apart, with their spins along [0 1 0]. The edge is a valley away from the k-points at which time reversal makes them meet, so it has no linear coefficient. Of such points the band comes nearest to the edge at the zone-boundary point k = (0, 1, 0), 88 meV lower, near which its branches part by 2αk, with α of 0.48 eV Å along [1 0 0], 0.06 along [0 1 0], and next to nothing at right angles to both.", "Spins at the conduction edge: the band's two branches lie 40 meV apart. The edge lies 0.164 Å⁻¹ from Γ, where time reversal makes them meet, and 15 meV lower than the band there. Near Γ they part by 2αk, with a linear coefficient α of 0.15 eV Å along [0 1 0] and next to nothing across it. The spins keep mostly to one axis, along [1 0 0]. Their component along it makes up 100% of their squared length, with each direction of k weighted by its splitting squared. Rashba's pattern makes up 56% of the spins' squared length, with the same weights.", "The remaining notes are on the crystal's structure and ground state.", "The crystal's relaxation moved far from the starting structure."]}, "run_times": {"this_property": ["r²SCAN single point, 2 runs (18 atoms): 31 s (20 k-points) and 69 s (80 k-points) on 4 vCPUs (Intel Xeon).", "r²SCAN single point with band energies, 3 runs (18 atoms, 20 k-points): from 18 s (bands at 25 k-points) to 41 s (bands at 55 k-points) on 16 vCPUs (Intel Xeon), summing to 92 s.", "r²SCAN+SOC single point with band energies (18 atoms, 20 k-points, with a search for the band edges over many further k-points): 3.5 min on 16 vCPUs (Intel Xeon).", "Together these used 87 vCPU-minutes."]}}